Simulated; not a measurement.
{"formula": "Li4Ta3NbO12", "space_group": "R3", "property": "barrier to an ion's migration", "of": {"ion": "Li", "charge": 1, "mechanism": "interstitial", "path": "the easiest"}, "method": {"name": "HSE06 in a supercell, on paths from nudged elastic bands in the learned potential PET-MAD", "program": "The DFT code, with UPET 0.3.1 and ASE 3.30 for the paths", "known_error": "In our tests on 21 barriers of charged defects in insulators, nearly all of them vacancies, HSE06 missed the measured one by 0.16 eV on average and was too low in 17, where r²SCAN missed by 0.13 eV."}, "notes": ["The barrier is the least energy, above the lowest form of one isolated interstitial, at which the hops that were found join into an endless path. The energy to make the interstitial, its binding to other defects, and zero-point motion are left out.", "The supercell has 80 atoms and repeats every 10.3 Å, with the crystal's lattice held. The interstitial is made by adding Li⁺, against a uniform background charge, so no polaron goes with it. The lattice is r²SCAN's, and HSE06's own could give another barrier. The potential has no notion of charge, so its own energies may be those of another charge.", "The potential's own values, the hops' lengths and the size corrections come from structures that the learned potential PET-MAD relaxed and DFT didn't. The potential was trained on r²SCAN, and has no notion of charge.", "Each energy has its own size correction, for the strain between the defect and its periodic copies, which the potential finds in a cell of 320 atoms.", "HSE06 samples the supercell's whole zone with one special k-point.", "Fixed settings of the search for hops, unless a run says otherwise: BFGS relaxes the defect's forms to 0.015 eV/Å or for 150 steps, whichever comes first. A band starts with 5 to 9 images between its ends, and has springs of 1 eV/Å² and the improved tangent. FIRE moves it to 0.3 eV/Å or for 25 steps, and then, with its top image climbing and looser limits for the others, to 0.04 eV/Å or for 80 steps. A band that passes a resting place is split there. A top image that hasn't settled is then moved on its own, by BFGS. A hop is given up if its ends relax to other places, if over 0.12 eV/Å is left on its top image, or if an atom jumps over 2.2 Å between images. In a larger cell BFGS relaxes each form and saddle to 0.01 eV/Å or for 110 steps, with a saddle kept from moving along its band. Any band still running 120 minutes into the search is stopped, and so is any relaxation at 180 minutes.", "Fixed settings of DFT's correction of a hop: it takes up to 10 quasi-Newton steps, which start from the potential's force constants and move no atom over 0.2 Å. They end once the next is predicted to change the energy by under 0.02 eV, or 0.06 after the last that is allowed, and that change is added. A saddle whose first forces reach 0.15 eV/Å (rms) is also tested by a step off it, if any step is left. HSE06 takes its own such steps after the semilocal functional's, from that one's geometry and force constants wherever it has settled the cell.", "The values leave out spin–orbit coupling.", "The remaining notes are on the crystal's structure and ground state.", "In a wide-gap oxide of Ti, V, Nb, Ta, Mo or W, the gap in r²SCAN is typically 0 to 15% below the measured edge of absorption, by our tests."], "caution": "Some of these results are doubtful; see the notes after them.", "values": {"barrier_eV": 0.72, "path_crosses_the_crystal": "in the ab plane", "hops_calculated_in_DFT": [{"between": "form A and form C", "atoms_move_by_Å": [3.05, 1.58], "saddle_above_the_lowest_form_eV": 0.72}, {"between": "form C and form D", "atoms_move_by_Å": [3.04, 1.62], "saddle_above_the_lowest_form_eV": 0.75}, {"between": "form B and form D", "atoms_move_by_Å": [3.04, 1.63], "saddle_above_the_lowest_form_eV": 0.75}, {"between": "form B and form A", "atoms_move_by_Å": [3.04, 1.62], "saddle_above_the_lowest_form_eV": 0.76}], "energy_above_the_lowest_form_eV": {"form B": 0.0, "form A": 0.02, "form C": 0.02, "form D": 0.03}, "neighbours_of_the_ion_that_moves_farthest": {"at_the_limiting_saddle": "2 O at 1.73 Å, 2 more O at 2.08 to 2.25 Å and 2 Li at 2.46 Å", "nearest_other_atom_there": "O at 2.55 Å", "nearest_O_there_had_they_not_moved": "1.46 to 1.58 Å", "nearest_O_when_it_is_on_its_lattice_site": "6 at 2.03 to 2.29 Å"}, "size_correction_in_the_barrier_eV": -0.01, "by_the_learned_potential_alone": {"barrier_eV": 0.74, "energies_along_the_limiting_hop_without_size_correction_eV": [0.0, 0.25, 0.6, 0.74, 0.46, 0.16, 0.01], "limiting_hop_bows_by_Å": 0.0}}, "structure": {"cell": {"a": 5.136, "c": 27.638}, "sites": [["Li", "3a", 0, 0, 0], ["Li", "3a", 0, 0, 0.2489], ["Li", "3a", 0, 0, 0.4987], ["Li", "3a", 0, 0, 0.7482], ["Ta", "3a", 0, 0, 0.1405], ["Ta", "3a", 0, 0, 0.3905], ["Ta", "3a", 0, 0, 0.8904], ["Nb", "3a", 0, 0, 0.6402], ["O", "9b", 0.0459, 0.7025, 0.3567], ["O", "9b", 0.0469, 0.3439, 0.1067], ["O", "9b", 0.0469, 0.3436, 0.6066], ["O", "9b", 0.0471, 0.703, 0.8567]], "relaxed_in": "r²SCAN", "starting_structure": "an ordered model of a disordered alloy, made by putting other elements into a structure from the Materials Project or the Crystallography Open Database and relaxing it with the learned potential PET-OMat"}, "ground_state": {"method": "r²SCAN", "program": "dft", "energy_above_hull_meV_per_atom": 1, "magnetic_order": "none"}, "notes_on_the_results": {"notes": ["As the potential relaxes it, without DFT, the interstitial can rest in several forms. Form A is at (0.67, 0.33, 0.39), with 6 O at 2.03 to 2.10 Å and 1 Ta at 2.50 Å. Form B, which is 0.01 eV higher, is at (0.33, 0.67, 0.47), with 6 O at 2.03 to 2.11 Å and 1 Ta at 2.51 Å. Form C, which is 0.02 eV higher, is at (0.67, 0.33, 0.64), with 6 O at 2.04 to 2.09 Å and 1 Ta at 2.50 Å. Form D, which is 0.03 eV higher, is at (0.00, 0.00, 0.56), with 6 O at 2.04 to 2.08 Å and 1 Nb at 2.50 Å.", "For comparison, r²SCAN by the DFT code puts the limiting saddle 0.78 eV above the same form of the interstitial, with the same correction for the cell's size, where HSE06 has 0.72. The semilocal functional's forces were already small for the interstitial and the saddle, which it left as the potential had relaxed them.", "On the interstitial as the potential had relaxed it, HSE06 found forces of 0.18 eV/Å (rms), and took 1 step, which moved atoms by up to 0.03 Å. On the saddle as the potential had relaxed it, HSE06 found forces of 0.19 eV/Å (rms), and took 1 step, which moved atoms by up to 0.03 Å.", "HSE06's barrier was sought only for the easiest path. In the semilocal functional, the easiest path takes 0.78 eV, and joining hops into one network in all three directions takes 0.81 eV, by a calculation that rests partly on structures which only the potential relaxed.", "In the supercell the potential has 0.74 eV for the saddle that limits its own easiest path, and on the same structures, with no atom moved, a second potential, PET-OMat, has 0.79 eV.", "The search follows a limited number of forms and hops, and can miss a lower path. Of 16 candidate hops, 9 were followed to a saddle, and 1 of those proved to be several hops in a row."]}, "run_times": {"this_property": ["HSE06 single point, 21 runs: from 11 s (20 atoms, 16 k-points) to 41 s (81 atoms, 1 k-point, charged cell) on 16 vCPUs (AMD EPYC), summing to 11 min.", "r²SCAN single point, 9 runs: from 5 s (20 atoms, 16 k-points) to 16 s (81 atoms, 1 k-point, charged cell) on 4 vCPUs (AMD EPYC), summing to 2.0 min.", "The learned potential PET-MAD, relaxations and nudged elastic bands for an interstitial's hops (81 atoms, at least 9 paths, minima and saddles relaxed again with 321 atoms): 16 min on 16 vCPUs (Intel Xeon).", "The learned potential PET-MAD, finite-difference Hessian to precondition DFT's steps, 8 runs (81 atoms): 53 to 58 s each on 4 vCPUs (Intel Xeon), summing to 7.3 min.", "Together these used 7.9 vCPU-hours."]}}